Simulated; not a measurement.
{"formula": "YZrSn", "space_group": "P4/nmm", "property": "electric field gradients and quadrupole couplings", "method": {"name": "r²SCAN", "program": "dft", "known_error": "In our tests on 74 crystals, none a known magnet or with a U, 83 quadrupole couplings lay typically 10% from the measured ones, but small ones can be far off, and in four salts with nearly degenerate d orbitals Fe's Mössbauer splittings were mostly 1.6 to 3 times too large."}, "notes": ["The gradients are for atoms at rest. Vzz is the tensor's principal value of largest size. A coupling is the size of eQVzz/h, for the isotope's tabulated quadrupole moment Q (Stone, IAEA, INDC(NDS)-0833, 2021).", "Spin–orbit coupling is left out, which can move the gradients at and beside Sn. In our tests it moved some heavy elements' by next to nothing, and Bi's in Bi₂Se₃ by over half."], "caution": "Some of these results are doubtful; see the notes after them.", "structure": {"origin_choice": 2, "cell": {"a": 4.377, "c": 8.235}, "sites": [["Y", "2c", 0.25, 0.25, 0.3399], ["Zr", "2a", 0.75, 0.25, 0], ["Sn", "2c", 0.25, 0.25, 0.7337]], "relaxed_in": "r²SCAN", "starting_structure": "a calculated one from the Alexandria database"}, "values": {"sites": {"Y": {"Vzz_1e21_V_per_m2": -4.21, "asymmetry": 0.0}, "Zr": {"Vzz_1e21_V_per_m2": -0.29, "asymmetry": 0.0, "Vzz_axis": "along c", "isotope": "91Zr", "quadrupole_coupling_size_MHz": 1.23, "highest_NQR_line_MHz": 0.369}, "Sn": {"Vzz_1e21_V_per_m2": -0.53, "asymmetry": 0.0}}}, "ground_state": {"method": "r²SCAN", "program": "dft", "energy_above_hull_meV_per_atom": 0, "magnetic_order": "ferromagnetic", "kind_of_order_is_decided_in_this_method": false}, "notes_on_the_results": {"notes": ["The run for the nuclei lost most of the crystal's weak moments, so its values aren't those of the magnetic state.", "At Zr, a coarser mesh of k-points changes the gradient by 5%.", "At Y and Sn, a coarser mesh of k-points may change the gradient by up to a quarter, or by 0.04 × 10²¹ V/m² where it is small.", "The remaining notes are on the crystal's structure and ground state.", "The magnetic order is undecided, since the lowest states are too close to rank with confidence. DFT often gives a metal weak moments that the real one lacks, so this one's may not be real."]}, "run_times": {"this_property": ["r²SCAN single point with electric field gradients, 2 runs (6 atoms, spin-polarised): 25 s (1,152 k-points) and 65 s (2,366 k-points) on 16 vCPUs (AMD EPYC)."]}}